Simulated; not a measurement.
{"formula": "Lu3AlO6", "space_group": "R-3", "property": "surface energy and band edges", "of": {"face": "(1 0 -1 1)", "terminations": ["half a plane of Lu, with O at 0.25 Å beneath it as cut", "half a plane of Lu, with O at 0.30 Å beneath it as cut"]}, "method": {"name": "r²SCAN on a slab, with HSE06 for the band edges that are marked so", "program": "dft", "known_error": "In our tests on ten faces, ionisation energies were on average 0.4 eV off in HSE06 and 0.8 in r²SCAN, and up to 1.1 and 1.7 too low (MgO), and seven faces' affinities 0.3 and 0.4 eV off on average, and up to 0.9 and 1.2; the surface energy is untested."}, "notes": ["The band edges are the crystal's own, and leave out the face's states in the gap, which either side may hold.", "The cut leaves half of one plane on each side, and a face that ends in a whole plane can have very different values.", "The cut breaks 12.7 Lu–O (2.16 to 2.28 Å) and 5.1 Al–O (1.93 to 1.96 Å) bonds per nm², for the two new faces together.", "The slab's two sides differ, so its energy and stress are their means, and any pair of numbers is in the order of the terminations.", "The slab is bare and stoichiometric. A learned potential (PET-OMat) chose its cut and starting positions, from which r²SCAN relaxed it, with its middle held. A reconstruction may have been missed.", "The remaining notes are on the crystal's structure and ground state.", "The gap in r²SCAN is typically 20 to 30% too narrow, by our tests."], "caution": "Some of these results are doubtful; see the notes after them.", "structure": {"cell": {"a": 9.06, "c": 10.428}, "sites": [["Lu", "18f", 0.0418, 0.2679, 0.2034], ["Al", "3a", 0, 0, 0], ["Al", "3b", 0, 0, 0.5], ["O", "18f", 0.0274, 0.1818, 0.8888], ["O", "18f", 0.0272, 0.1975, 0.4028]], "relaxed_in": "r²SCAN", "starting_structure": "a calculated one from the Materials Project", "slab": {"atoms": 120, "thickness_A": 18.8, "surface_cell": {"a": 8.7, "b": 9.06, "gamma": 90.0}}}, "values": {"mean_surface_energy_J_per_m2": 1.55, "ionisation_energy_eV": [5.25, 5.44], "electron_affinity_eV": [0.29, 0.47], "ionisation_energy_hse06_eV": [6.06, 6.25], "electron_affinity_hse06_eV": [-0.08, 0.12], "filled_surface_states_above_valence_top_eV": 0.68, "empty_surface_states_below_conduction_bottom_eV": 1.29, "mean_tensile_surface_stress_averaged_over_directions_N_per_m": 1.7, "outer_atoms_move_out_from_slab_middle_A": [{"Lu": -0.15}, {"Lu": -0.22}]}, "ground_state": {"method": "r²SCAN", "program": "dft", "energy_above_hull_meV_per_atom": 33, "magnetic_order": "none"}, "notes_on_the_results": {"notes": ["Relaxing moves O atoms by up to 1.4 Å, so the values are of a face that has rearranged, and may no longer end as it was cut."]}, "run_times": {"this_property": ["The learned potential PET-OMat, first guess at the structure, which DFT may not use (20 atoms): 10 s on 4 vCPUs (AMD EPYC).", "The learned potential PET-OMat, screening and relaxations of candidate slabs, 5 runs: from 2.6 min (at most 128 atoms, 1 face) to 8.1 min (at most 200 atoms, 1 face) on 16 vCPUs (AMD EPYC), summing to 25 min.", "r²SCAN relaxation in a fixed cell, 2 runs (cell with vacuum): 66 s (80 atoms, 4 k-points, 6 steps) and 85 s (120 atoms, 3 k-points, 7 steps) on 16 vCPUs.", "r²SCAN relaxation in a fixed cell (120 atoms, 4 k-points, cell with vacuum, 6 steps): 7 s on one H100 GPU.", "r²SCAN single point, 5 runs: from 10 s (40 atoms, 36 k-points) to 1.9 min (120 atoms, 6 k-points, cell with vacuum) on 16 vCPUs (AMD EPYC), summing to 4.2 min.", "r²SCAN single point (20 atoms, 52 k-points): 20 s on 4 vCPUs (Intel Xeon 6975P-C).", "r²SCAN relaxation in a fixed cell, 3 runs (cell with vacuum): from 88 s (120 atoms, 4 k-points, 6 steps) to 4.3 min (200 atoms, 4 k-points, 5 steps) on 16 vCPUs (AMD EPYC), summing to 8.2 min.", "r²SCAN single point, 9 runs: from 26 s (80 atoms, 4 k-points, cell with vacuum) to 6.3 min (200 atoms, 6 k-points, cell with vacuum) on 16 vCPUs (AMD EPYC), summing to 19 min.", "r²SCAN single point (200 atoms, 35 k-points, cell with vacuum): 49 min on 32 vCPUs (AMD EPYC).", "r²SCAN single point with band energies, 3 runs (cell with vacuum): from 4.0 min (180 atoms, 4 k-points, bands at 11 k-points) to 11 min (200 atoms, 6 k-points, bands at 17 k-points) on 16 vCPUs (AMD EPYC), summing to 19 min.", "r²SCAN single point with band energies, 2 runs (20 atoms, bands at 1 k-point): 9 s (3×3×3 k-mesh) and 9 s (32 k-points) on 4 vCPUs (AMD EPYC).", "HSE06 single point with band energies (20 atoms, 3×3×3 k-mesh, bands at 2 k-points): 24 s on 16 vCPUs (AMD EPYC).", "HSE06 single point, 3 runs (cell with vacuum): from 2.7 min to 3.5 min (both of those: 120 atoms, 2 k-points) on 16 vCPUs (AMD EPYC), summing to 9.0 min.", "Together these used 50 vCPU-hours and 7 s of an H100.", "These runs were for 3 cuts of its faces together."]}}